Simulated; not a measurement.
{"formula": "RbAu3S2", "space_group": "P-3m1", "property": "spin–orbit splittings at the band edges", "method": {"name": "r²SCAN with spin–orbit coupling", "program": "dft", "known_error": "In our tests on 11 semiconductors with no atom heavier than tellurium, r²SCAN's split-off energies were typically 5% under the measured ones (in Carrier and Wei, arXiv:cond-mat/0403409), while its gaps are usually too narrow, and its spin splittings have had only one test against measurement (Sakano et al., arXiv:1205.3005)."}, "notes": ["The bands, and so the gap, were made self-consistent with spin–orbit coupling, with no atom moved.", "The crystal has an inversion, which with time reversal keeps every level twofold, so no band's spins are split.", "Coordinates of k are in the reciprocal axes of the conventional cell.", "The remaining notes are on the crystal's structure and ground state.", "The gap in r²SCAN+rVV10 is typically 20 to 30% too narrow, by our tests.", "With spin–orbit coupling a gap in r²SCAN+rVV10 is usually too narrow, so it needn't be nearer the real one than the gap without."], "values": {"r²SCAN_gap_without_the_coupling_eV": 1.9, "r²SCAN_gap_with_the_coupling_eV": 1.71, "valence_top_at": "A", "conduction_bottom_at": "near k = (0, 0, 0.04)", "valence_spin_splitting_meV": 0, "valence_spin_splitting_coefficient_α_eV_Å": 0, "conduction_spin_splitting_meV": 0, "conduction_spin_splitting_coefficient_α_eV_Å": 0}, "structure": {"cell": {"a": 6.069, "c": 4.962}, "sites": [["Rb", "1a", 0, 0, 0], ["Au", "3f", 0.5, 0, 0.5], ["S", "2d", "1/3", "2/3", 0.1882]], "relaxed_in": "r²SCAN+rVV10", "starting_structure": "a calculated one, made by putting other elements into a structure from the Materials Project or the Crystallography Open Database and relaxing it with the learned potential PET-OMat"}, "ground_state": {"method": "r²SCAN+rVV10", "program": "dft", "energy_above_hull_meV_per_atom": 0, "magnetic_order": "none"}, "notes_on_the_results": {"notes": ["Without the coupling, neither edge is a threefold level that lies clear of the other bands, so no split-off energy is given."]}, "run_times": {"this_property": ["r²SCAN single point, 2 runs (6 atoms): 5 s (80 k-points) and 6 s (252 k-points) on 4 vCPUs.", "r²SCAN single point with band energies, 4 runs (6 atoms, 80 k-points): from 4 s (bands at 4 k-points) to 10 s (bands at 69 k-points) on 4 vCPUs (Intel Xeon), summing to 25 s.", "r²SCAN+SOC single point with band energies (6 atoms, 80 k-points, with a search for the band edges over many further k-points): 5 s on 16 vCPUs (AMD EPYC).", "Together these used 3.7 vCPU-minutes."]}}